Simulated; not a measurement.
{"formula": "Rb2LiTlBr5", "space_group": "Cmc2_1", "property": "relaxed structure and formation energy", "method": {"name": "r²SCAN+rVV10", "program": "our DFT code"}, "notes": ["A learned potential took the relaxation's first steps, and DFT finished it. No distortion of lower symmetry was looked for, except any that an order of spins or orbitals brings, so the crystal may be unstable against one.", "The values with spin–orbit coupling rest on a further run, with no atom moved and the spins started along c. All the others leave it out. In our tests on six compounds, our DFT code and VASP differed by 0.01 eV per atom on average in the coupling's effect on the formation energy.", "The hull is built from a list of measured and predicted phases of these elements, in the same method. Most of those were relaxed by a learned potential and then loosely by DFT, which in a few left the potential's cell as it was.", "Without spin–orbit coupling, which lowers free atoms of Tl, Pb, Bi and Po, the cohesive energy is too high.", "A label such as Rb1 counts that element's sites, in the structure's order.", "The formation energy is relative to bcc Rb, bcc Li, hcp Tl and solid Br₂.", "Our list of phases has no other structure of this formula, so none was compared.", "A non-collinear magnetic order, of which none was calculated, may be lower.", "Its gap is called direct or indirect in the zone of the magnetic cell, which is twice as large as the crystal's primitive cell and folds its bands.", "r²SCAN+rVV10 can choose the wrong magnetic order, or give one to a crystal that really has none."], "caution": "Some of these results are doubtful; see the notes after them.", "structure": {"cell": {"a": 4.629, "b": 19.152, "c": 13.238}, "sites": [["Rb", "4a", 0, 0.1081, 0], ["Rb", "4a", 0, 0.1243, 0.3794], ["Li", "4a", 0, 0.4419, 0.2487], ["Tl", "4a", 0, 0.2096, 0.6718], ["Br", "4a", 0, 0.053, 0.6625], ["Br", "4a", 0, 0.2875, 0.0276], ["Br", "4a", 0, 0.3086, 0.3197], ["Br", "4a", 0, 0.3585, 0.6872], ["Br", "4a", 0, 0.5015, 0.412]], "relaxed_in": "r²SCAN+rVV10", "before_relaxation": {"source": "a calculated one from the Alexandria database", "space_group": "Cmc2_1", "cell": {"a": 4.636, "b": 19.59, "c": 14.329}, "sites": [["Rb", "4a", 0, 0.1041, 0], ["Rb", "4a", 0, 0.1255, 0.3641], ["Li", "4a", 0, 0.4378, 0.2465], ["Tl", "4a", 0, 0.2083, 0.6578], ["Br", "4a", 0, 0.0536, 0.6609], ["Br", "4a", 0, 0.2863, 0.0178], ["Br", "4a", 0, 0.308, 0.3001], ["Br", "4a", 0, 0.3569, 0.6778], ["Br", "4a", 0, 0.4995, 0.3976]]}}, "values": {"formation_energy_eV_per_atom": -1.478, "energy_above_hull_meV_per_atom": 55, "cohesive_energy_eV_per_atom": 2.93, "band_gap_eV": 0.08, "gap_is_direct": false, "least_direct_gap_eV": 0.22, "density_g_per_cm3": 4.42, "volume_Å3_per_atom": 32.6, "magnetic_order": "antiferromagnetic", "kind_of_order_is_decided_in_this_method": true, "net_moment_μB_per_formula_unit": 0.0, "formation_energy_with_spin_orbit_eV_per_atom": -1.463, "band_gap_with_spin_orbit_eV": 0.07, "dimensions_of_bonding": 3, "is_polar": true, "nearest_neighbours_Å": {"Li–Br": 2.44, "Tl–Br": 2.86, "Rb–Br": 3.33}, "neighbours": {"Rb1 and Rb2": "8 Br at 3.33 to 3.99 Å [more Br from 4.45 Å]", "Li": "4 Br (1 at 2.44, 2 at 2.58 and 1 at 2.72 Å) [LiBr₄, with angles of 98, 101, 112 and 127°]", "Tl": "6 Br (1 at 2.86, 3 at 3.00 and 2 at 3.05 Å) [TlBr₆ octahedron, angles 80 to 101°]", "Br1": "2 Li at 2.58 Å (127° apart), 1 Tl at 3.00 Å and 2 Rb at 3.76 and 3.99 Å", "Br2": "2 Tl at 3.00 Å (101° apart) and 3 Rb (1 at 3.46 and 2 at 3.47 Å)", "Br3": "1 Li at 2.72 Å, 2 Tl at 3.05 Å and 3 Rb (1 at 3.62 and 2 at 3.69 Å)", "Br4": "1 Tl at 2.86 Å and 4 Rb (2 at 3.45 and 2 at 3.46 Å)", "Br5": "1 Li at 2.44 Å and 4 Rb (2 at 3.33 and 2 at 3.34 Å)"}, "shortest_distances_of_other_pairs_Å": {"Li–Tl": 3.85}, "lowest_mixture_of_other_formulas": [{"formula": "Rb3TlBr6", "space_group": "Pnma", "share_of_atoms": 0.556, "formation_energy_eV_per_atom": -1.476, "structure_is_by_analogy": true}, {"formula": "LiBr", "space_group": "Fm-3m", "share_of_atoms": 0.167, "formation_energy_eV_per_atom": -1.736, "structure_is_from": "the Materials Project"}, {"formula": "Rb2LiBr3", "space_group": "Pnma", "share_of_atoms": 0.167, "formation_energy_eV_per_atom": -1.908, "structure_is_from": "Alexandria"}, {"formula": "TlBr", "space_group": "Pm-3m", "share_of_atoms": 0.111, "formation_energy_eV_per_atom": -0.954, "structure_is_from": "the Materials Project"}], "energy_above_that_mixture_meV_per_atom": 55}, "notes_on_the_results": {"notes": ["Through its 4 Br, Li shares edges with 2 Tl, and corners with 2 Li (Li–Br–Li 127°). Through its 6 Br, Tl shares edges with 2 Li and 2 Tl. That count leaves out Rb.", "Spin–orbit coupling changes the gap by at most a third, and on average narrows the direct gaps by under a third of the least one, so the bands are taken not to be inverted by it. Its band edges weren't searched for again with spin–orbit coupling, so its gap with that may be too wide.", "In r²SCAN+rVV10, a gap as narrow as this crystal's is often half the real one, or less.", "By the formula's charges, its Tl has a partly filled s shell, so in the real crystal those ions may split into two valences, and have no moments. In our tests the lowest forms of BaBiO₃, SrBiO₃ and BiO₂ had two Bi sites and no moments."], "on_the_method": {"known_error": "On compounds with a large volume per atom in our tests, it missed measured formation enthalpies by 0.06 eV per atom and volumes by 1.7% on average. Its competing phases and elements may have used any of our builds. Put on one zero, their energies agreed within 0.13 meV per atom in nine of ten, but about one magnetic run in fifty ended in another state."}}, "run_times": {"relaxation_and_ground_state": ["The learned potential PET-MAD, first guess at the structure, which DFT may not use (18 atoms): 8 s on 4 vCPUs (AMD EPYC).", "Our DFT code, r²SCAN+rVV10 single point, 2 runs (18 atoms): 27 s (40 k-points, light settings) and 49 s (20 k-points, spin-polarised) on 4 vCPUs (Intel Xeon).", "Our DFT code, r²SCAN+rVV10 single point, 19 runs (spin-polarised): from 18 s (18 atoms, 40 k-points, light settings) to 2.1 min (36 atoms, 96 k-points) on 16 vCPUs (Intel Xeon), summing to 14 min.", "Our DFT code, r²SCAN+rVV10 relaxation, 2 runs (spin-polarised, 7 steps): 57 s (18 atoms, 80 k-points) and 74 s (36 atoms, 20 k-points) on 16 vCPUs (Intel Xeon).", "Our DFT code, r²SCAN+rVV10 single point with band energies, 4 runs (36 atoms, spin-polarised): from 64 s (12 k-points, bands at 13 k-points) to 8.2 min (96 k-points, bands at 59 k-points) on 16 vCPUs (Intel Xeon), summing to 17 min.", "Our DFT code, r²SCAN+rVV10+SOC single point with band energies (36 atoms, 12 k-points, bands at 13 k-points): 1.9 min on 16 vCPUs (Intel Xeon).", "Together these used 9.5 vCPU-hours."]}}